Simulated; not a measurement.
{"series": "The residual resistivity of NiAl (CsCl type) with Ta on sites of Al", "what_changes": "their number", "about": "These values are gathered from the members' own records, and the series may have further members that aren't given here. A pair of members is compared in the methods that have both. The methods disagree on it if two put it in opposite orders, each by more than any stated margin, and it's otherwise too close to tell if one is within that margin. Signs are counted likewise. A percentage is null where the mean size is within the margin. Agreement between methods doesn't show that they're right.", "quantities": [{"quantity": "the residual resistivity, in µΩ·cm", "methods_and_checks": ["The Kubo–Greenwood formula on plane-wave DFT in VASP, with our own extrapolation from an added scattering rate η to none, in three random supercells of about 200 sites, with their atoms at rest after relaxations by a learned potential and then PBEsol. The cells' scatter leaves a value unsure by several per cent or more, in all the methods alike, so close members' order is unsure. We didn't calculate whether a crystal would hold so much disorder. We compared about 680 of our results with about 3 defects for each 100 sites, in PBEsol, with the dilute limit by another method and program, which they needn't match exactly. In hosts with ample carriers, about 530 defects with no spin gave a median of 0.99 times that limit, with four fifths between 0.78 and 1.22 times, and all between 0.3 and 2.5. Another 70 weak scatterers, whose limit is under 5 µΩ·cm, gave 0.8 to 2.3 times, and 34 that were run with spin 0.2 to 1.9. In semimetals and other hosts with few carriers, 46 gave 0.1 to 3.3 times. That leaves out the cases that we call unresolved and ten whose guests lay in another place, and no larger amount was compared. The functionals share these errors, so their spread is no bound on them. This method narrowly passed its lab check on crystals. r²SCAN (or PBEsol, for three with moments) was off by a factor of 1.32 on average, where our limit for passing is 1.35, against the measured residual resistivities of 21 crystals with 2 to 26% of vacancies or solutes. It gave 0.6 to 1.3 times the measured value, but 3.5 times for one nitride whose perfect crystal is unstable. It put in the right order all ten pairs that differ only in amount, and whose measured values differ by over 20%. None had interstitials or exchanged atoms, and none was of NiAl, TiN, Ru, Mo, Rh or Ir."], "members": [{"member": "2.8 for each 100 of all its sites, which is 6% of its Al sites", "PBEsol": 30.7, "r²SCAN": 29.6, "LDA": 31.4}, {"member": "6.1 for each 100 of all its sites, which is 12% of its Al sites", "note": "Its moments began parallel, and its electrons' spins never flip. Unaligned moments or spin–orbit coupling could raise the value. r²SCAN tends to overestimate metals' moments.", "PBEsol": 64.7, "r²SCAN": 63.4, "LDA": 65.7}, {"member": "11.8 for each 100 of all its sites, which is 24% of its Al sites", "note": "Its moments began parallel, and its electrons' spins never flip. Unaligned moments or spin–orbit coupling could raise the value. r²SCAN tends to overestimate metals' moments.", "PBEsol": 108.0, "r²SCAN": 107.0, "LDA": 109.0}], "agreement": {"margin": 2.0, "all methods": {"on_each_member's_sign": {"agree": 3, "disagree": 0}, "on_each_pair's_order": {"agree": 3, "disagree": 0}}, "r²SCAN against PBEsol": {"on_each_member's_sign": {"agree": 3, "disagree": 0}, "on_each_pair's_order": {"agree": 3, "disagree": 0}, "mean_difference": -1.13, "mean_absolute_difference_as_percent_of_the_mean_size": 1.7, "mean_absolute_difference_in_changes_between_members_as_percent_of_their_mean_size": 0.4}, "LDA against PBEsol": {"on_each_member's_sign": {"agree": 3, "disagree": 0}, "on_each_pair's_order": {"agree": 3, "disagree": 0}, "mean_difference": 0.9, "mean_absolute_difference_as_percent_of_the_mean_size": 1.3, "mean_absolute_difference_in_changes_between_members_as_percent_of_their_mean_size": 0.4}}}]}